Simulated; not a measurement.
{"formula": "Rb2YbNb2O7", "space_group": "I4/mmm", "property": "band gap", "method": {"name": "HSE06, without phonons or spin–orbit coupling", "program": "dft", "known_error": "In our tests on two compounds of divalent ytterbium, HSE06's gap without spin–orbit coupling was 0.3 and 0.85 eV narrower than the measured one."}, "notes": ["HSE06 with spin–orbit coupling isn't set up here for magnets.", "Spin–orbit coupling, which is left out, may change this gap.", "Coordinates of k are in the reciprocal axes of the conventional cell.", "The remaining notes are on the crystal's structure and ground state.", "r²SCAN binds trivalent Yb too weakly, by about 0.6 eV for each Yb atom beyond its usual error, and divalent YbCl₂ by 0.4, in our tests against measurement. It also puts Yb's filled 4f levels too high, which narrows the gap of a compound of divalent Yb or closes it.", "Without a U, r²SCAN can turn an insulating oxide or halide with moments into a metal.", "r²SCAN can give a metal moments that are too large, or that the real one lacks, and can choose the wrong order."], "caution": "Some of these results are doubtful; see the notes after them.", "structure": {"cell": {"a": 3.992, "c": 22.347}, "sites": [["Rb", "4e", 0, 0, 0.1917], ["Yb", "2a", 0, 0, 0], ["Nb", "4e", 0, 0, 0.4085], ["O", "2b", 0, 0, 0.5], ["O", "4e", 0, 0, 0.3255], ["O", "8g", 0, 0.5, 0.0802]], "relaxed_in": "r²SCAN", "starting_structure": "a calculated one from the Alexandria database"}, "values": {"band_gap_eV": 0.15, "gap_type": "indirect", "valence_top_at": "zone-boundary point k = (0.5, 0.5, 0)", "conduction_bottom_at": "Γ", "least_direct_gap_eV": 0.29, "least_direct_gap_at": "Γ", "band_gap_with_spin_orbit_eV": null}, "ground_state": {"method": "r²SCAN", "program": "dft", "energy_above_hull_meV_per_atom": 24, "band_gap_eV": 0.0, "band_gap_with_spin_orbit_eV": 0.0, "magnetic_order": "ferromagnetic", "kind_of_order_is_decided_in_this_method": false}, "notes_on_the_results": {"notes": ["HSE06 loses the moments that r²SCAN has, so its result is for a state without any.", "The remaining notes are on the crystal's structure and ground state.", "Another structure of this formula, one built by analogy with a form of Rb₂LaNb₂O₇, in space group Cmcm, lies 19 meV per atom below the crystal.", "The magnetic order is undecided, since the lowest states are too close to rank with confidence.", "Spin–orbit coupling takes the ground state's density of states at the Fermi level from 0.46 to 0.63 per eV per atom. So large a change may come from a sharp peak, and is then unreliable.", "Spin–orbit coupling takes the ground state's largest spin moment from 0.28 to 0.18 μB."]}, "run_times": {"this_property": ["HSE06 single point with band energies, 4 runs (12 atoms, 147 k-points, spin-polarised): from 4.2 min (bands at 5 k-points) to 8.8 min (bands at 9 k-points) on 16 vCPUs, summing to 28 min.", "PBEsol+U single point (12 atoms, 25 k-points, spin-polarised): 21 s on 4 vCPUs (Intel Xeon).", "HSE06 single point (12 atoms, 147 k-points, spin-polarised): 5.7 min on 16 vCPUs (AMD EPYC).", "Together these used 9.0 vCPU-hours."]}}